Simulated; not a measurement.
{"formula": "MgNi2Sb", "space_group": "Fm-3m", "property": "relaxed structure and formation energy", "method": {"name": "r²SCAN", "program": "dft", "known_error": "On compounds other than oxides and halides in our tests, it missed measured formation enthalpies by 0.06 eV per atom and volumes by 1.6% on average. Its competing phases and elements may have used one too. Put on one zero, their energies agreed within 0.13 meV per atom in nine of ten, but about one magnetic run in fifty ended in another state."}, "notes": ["A learned potential took the relaxation's first steps, and DFT finished it. No distortion of lower symmetry was looked for, except any that an order of spins or orbitals brings, so the crystal may be unstable against one.", "The values with spin–orbit coupling rest on a further run, with no atom moved. All the others leave it out.", "The hull is built from a list of measured and predicted phases of these elements, in the same method. Most of those were relaxed by a learned potential and then loosely by DFT, which in a few left the potential's cell as it was.", "In our tests the cohesive energies of 22 transition metals missed by 0.4 eV per atom on average, and a compound carries its elements' errors in proportion.", "The states at the Fermi level are averaged over about 0.1 eV.", "The formation energy is relative to hcp Mg, ferromagnetic fcc Ni and rhombohedral Sb."], "caution": "Some of these results are doubtful; see the notes after them.", "values": {"formation_energy_eV_per_atom": -0.203, "energy_above_hull_meV_per_atom": 127, "cohesive_energy_eV_per_atom": 3.59, "band_gap_eV": 0.0, "states_at_fermi_level_per_eV_per_atom": 0.39, "unenhanced_sommerfeld_coefficient_mJ_per_K2_per_mol_of_atoms": 0.92, "density_g_per_cm3": 7.67, "volume_Å3_per_atom": 14.26, "magnetic_order": "none", "formation_energy_with_spin_orbit_eV_per_atom": -0.198, "band_gap_with_spin_orbit_eV": 0.0, "states_at_fermi_level_with_spin_orbit_per_eV_per_atom": 0.39, "dimensions_of_bonding": 3, "is_polar": false, "nearest_neighbours_Å": {"Mg–Ni": 2.65, "Ni–Sb": 2.65}, "neighbours": {"Mg": "8 Ni at 2.65 Å and 6 Sb at 3.06 Å", "Ni": "4 Mg at 2.65 Å, 4 Sb at 2.65 Å and 6 Ni at 3.06 Å", "Sb": "8 Ni at 2.65 Å and 6 Mg at 3.06 Å"}, "lowest_mixture_of_other_formulas": [{"formula": "MgNiSb", "space_group": "F-43m", "share_of_atoms": 0.75, "formation_energy_eV_per_atom": -0.439, "structure_is_from": "the Materials Project"}, {"formula": "Ni", "share_of_atoms": 0.25}], "energy_above_that_mixture_meV_per_atom": 127}, "measured": ["Measured at an unlisted temperature: a = 6.050 Å (Metallwirtschaft, Metallwissenschaft, Metalltechnik 16, 640, 1937; COD 1522735). Cells that old were often given in kX units, and so may be 0.2% too short. The relaxed volume is 3.1% larger.", "Measured: volume 13.84 Å³/atom (diffraction)."], "structure": {"cell": {"a": 6.111}, "sites": [["Mg", "4a", 0, 0, 0], ["Ni", "8c", 0.25, 0.25, 0.25], ["Sb", "4b", 0.5, 0.5, 0.5]], "relaxed_in": "r²SCAN", "before_relaxation": {"source": "a measured one from the Crystallography Open Database", "space_group": "Fm-3m", "cell": {"a": 6.05}, "sites": [["Mg", "4a", 0, 0, 0], ["Ni", "8c", 0.25, 0.25, 0.25], ["Sb", "4b", 0.5, 0.5, 0.5]]}}, "notes_on_the_results": {"notes": ["Learned potentials relaxed some other structures of this formula and put them higher, and DFT didn't calculate them, so one may still be lower. The nearest is in space group Pnma, and is estimated to lie about 50 meV per atom higher.", "The relaxed crystal is itself among the listed phases, one from the Materials Project, and the Materials Project or the COD lists a sample in its space group.", "No lower state came from starting with parallel spins."]}, "run_times": {"relaxation_and_ground_state": ["r²SCAN single point, 4 runs (4 atoms): from 5 s (8×8×8 k-mesh, spin-polarised, light settings) to 6 s (6×6×6 k-mesh, spin-polarised) on 4 vCPUs (AMD EPYC), summing to 21 s.", "r²SCAN relaxation, 2 runs (4 atoms, 4 steps): 8 s (9×9×9 k-mesh) and 10 s (15×15×15 k-mesh) on 4 vCPUs (AMD EPYC).", "r²SCAN single point with band energies (4 atoms, 9×9×9 k-mesh, bands at 132 k-points): 8 s on 4 vCPUs (AMD EPYC).", "r²SCAN single point with density of states (4 atoms, 13×13×13 k-mesh): 6 s on 4 vCPUs (AMD EPYC).", "r²SCAN+SOC single point with density of states (4 atoms, 13×13×13 k-mesh): 6 s on 16 vCPUs (AMD EPYC).", "Together these used 5.1 vCPU-minutes."]}}